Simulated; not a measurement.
{"formula": "SbPO4", "space_group": "P2_1/m", "property": "point defect", "of": {"defect": "Al on Sb's site"}, "method": {"name": "r²SCAN+rVV10 supercell at one k-point, searched from several starting structures in PBEsol, corrected for its size, and set against HSE06's band edges", "program": "VASP 6.6.1, with our DFT code for the band edges and the permittivity, and pydefect 0.10.1 for the correction", "known_error": "This sort of defect wasn't checked systematically, but donors' levels deeper than 0.1 eV were 0.4 eV from measured ones on average, and anion vacancies' 0.6 eV; formation energies were 0.5 eV off for Schottky and Frenkel pairs, nearly all in halides, and a like calculation of neutral oxygen vacancies was 0.8 eV off."}, "notes": ["Charges from 0 to −2 were calculated, in a supercell of 48 atoms whose images lie 9.5 Å apart. There, at one mean-value k-point, away from Γ, VASP relaxed eight defect structures with PBEsol, and then, with r²SCAN+rVV10, the best at each charge that the defect held. A relaxation stops, often at its first step in the second functional, once it is predicted to gain under 4 meV more in the first or 8 meV in the second, and that gain is counted. One that runs out of steps may have up to 50 meV left. The size correction (after Kumagai and Oba) uses a static permittivity of 6 to 33 by axis.", "Only the nearest neighbours are listed, so longer bonds may be left out.", "The remaining notes are on the crystal's structure and ground state.", "The gap in r²SCAN+rVV10 is typically 20 to 30% too narrow, by our tests."], "caution": "Some of these results are doubtful; see the notes after them.", "structure": {"cell": {"a": 4.728, "b": 6.761, "c": 5.069, "beta": 94.91}, "sites": [["Sb", "2e", 0.2044, 0.25, 0.1733], ["P", "2e", 0.7227, 0.25, 0.6083], ["O", "2e", 0.3948, 0.25, 0.5523], ["O", "2e", 0.8277, 0.25, 0.3251], ["O", "4f", 0.1758, 0.5698, 0.2301]], "relaxed_in": "r²SCAN+rVV10", "starting_structure": "a calculated one from the Materials Project"}, "values": {"stable_charges": null, "transition_levels": null, "formation_energy_with_fermi_level_at_valence_band_top_eV": null, "formation_energy_with_fermi_level_in_mid_gap_eV": null}, "ground_state": {"method": "r²SCAN+rVV10", "program": "our DFT code", "energy_above_hull_meV_per_atom": 0, "magnetic_order": "none"}, "notes_on_the_results": {"notes": ["The band edges are HSE06's, by our DFT code, 5.5 eV apart. Aligned by the mean electrostatic potential, HSE06's valence-band top lies 0.52 eV below r²SCAN+rVV10's, and its conduction-band bottom 0.38 eV above r²SCAN+rVV10's, whose gap is 4.56 eV with the supercell's settings. These values leave out spin–orbit coupling, which narrows the ground state's gap by 0.03 eV. Unless it is said below, a deep level stays put while those edges move, so its depth changes by that edge's shift.", "The defect's levels aren't settled, since at a charge of −2 the whole cell rearranged. Started from the same rearrangement, the perfect supercell gains nothing that matters in PBEsol, so the rearrangement is the defect's own, and reaches too far for this cell.", "The study goes on without counting those runs of the defect, so none of the numbers below is settled. That leaves no calculated state at a charge of −2, though one there may be stable. It may lie far lower, so any formation energy below may be far too high, and any charge beyond those that were calculated is a guess. As the Fermi level rises through the gap, the defect's charge goes from 0 to −1. (0/−1) lies 3.97 eV above the valence-band top and 1.49 eV below the conduction-band bottom.", "At a charge of −1, with one unpaired electron and 74% of the atoms' spin on one Sb, it has 4 O at 1.73 to 1.77 Å, where Sb had 4 O at 2.00 to 2.19 Å, and lies 0.9 Å off the site, and 4 O atoms have moved 0.8 Å towards the defect's site. At a charge of 0, it has 4 O at 1.74 to 1.81 Å, where Sb had 4 O at 2.00 to 2.19 Å, and lies 0.8 Å off the site.", "Formation energy, not settled: 1.68 eV with the Fermi level in mid-gap (1.68 eV at the valence-band top and 0.19 eV at the conduction-band bottom), under the conditions of growth that favour the defect most, with chemical potentials, counted from the elements at 0 K, of −4.93 eV for Al and 0.00 eV for Sb, in equilibrium with solid AlPO₄ from the Materials Project.", "At a charge of −1 the defect can capture a hole from the valence-band top, which frees 3.97 eV. Its luminescence isn't settled, since its levels aren't, so these numbers are only for information. The atoms then move, by 6.7 amu^½ Å in mass-weighted distance, and give 1.41 eV to phonons, so the emission peaks at 2.56 eV. Of that relaxation, 0.23 eV is the correction for the cell's size, mostly for the ions' polarisation beyond it. The motion and its forces are only those within the cell. By the forces that set off that motion, the phonons' mean energy is 49 meV, and so the Huang–Rhys factor is 29. That makes the band 0.62 eV wide at half its height in the cold, and 0.72 eV at 300 K. The two states' parabolas cross 1.2 eV up, which is the classical barrier to capture without light. Any error in HSE06's gap passes into these energies.", "At a charge of 0 and −2 at least one starting structure didn't settle, or rearranged the whole cell, and is left out. No run was made at a positive charge, since the search stops where PBEsol shows no level of the defect's own for more holes, so such a state isn't ruled out.", "These further numbers aren't settled. A state at a charge of −2 isn't counted, since the whole cell rearranged. If it is counted, then by r²SCAN+rVV10's own states, at 0, −1 and −2, (−1/−2) lies 1.01 eV below the conduction-band bottom."]}, "run_times": {"this_property": ["Our DFT code, r²SCAN single point, 2 runs (12 atoms): 7 s (60 k-points) and 16 s (240 k-points) on 4 vCPUs (AMD EPYC).", "Our DFT code, r²SCAN single point with band energies (12 atoms, 60 k-points, bands at 128 k-points): 8 s on 16 vCPUs (AMD EPYC).", "Our DFT code, r²SCAN single point with band energies, 2 runs (12 atoms): 8 s (108 k-points, bands at 4 k-points) and 10 s (60 k-points, bands at 29 k-points) on 4 vCPUs (AMD EPYC).", "Our DFT code, HSE06 single point with band energies (12 atoms, 45 k-points, bands at 6 k-points): 54 s on 16 vCPUs (AMD EPYC).", "Our DFT code, r²SCAN DFPT Γ-point phonons, permittivity and Born charges with their ground state (12 atoms, 60 k-points, further k-points of its own for the field's response): 22 s on 16 vCPUs (AMD EPYC).", "pydefect, finite-size charge corrections, 8 runs: 2 s each on 4 vCPUs (AMD EPYC), summing to 16 s.", "Its runs, timed or not, include those on the perfect crystal, and any on an element, but not those behind its hull of competing phases."]}}